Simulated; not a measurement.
{"formula": "Na2In2GeS6", "space_group": "Cc", "property": "relaxed structure and ground state", "method": {"name": "LAK", "program": "VASP 6.6.1", "in_general": "The crystal is relaxed with density functional theory in VASP, a plane-wave PAW code, using LAK, a meta-GGA functional, with spin. DFT starts from a learned potential's guess (PET-MAD or PET-OMat) where that lies near the starting structure, and from the starting structure too where the guess goes far. A few collinear magnetic orders are tried wherever a moment survives, and the relaxation keeps the starting symmetry unless such an order lowers it. All this is at 0 K, for perfectly ordered crystals, without zero-point energy, spin–orbit coupling, a Hubbard U or long-range dispersion forces. VASP gives the energies, forces and stresses, and our own optimiser moves the atoms and the cell, with the stress corrected for the finite cutoff."}, "values": {"volume_Å3_per_atom": 25.92, "density_g_per_cm3": 3.15, "formation_energy_eV_per_atom": -0.985, "band_gap_eV": 2.91, "least_direct_gap_eV": 2.91, "magnetic_order": "none"}, "structure": {"cell": {"a": 12.336, "b": 7.828, "c": 12.522, "beta": 109.43}, "sites": [["Na", "4a", 0, 0.0766, 0], ["Na", "4a", 0.2211, 0.2929, 0.671], ["In", "4a", 0.0423, 0.4162, 0.3147], ["In", "4a", 0.3576, 0.0634, 0.0081], ["Ge", "4a", 0.2942, 0.2242, 0.2537], ["S", "4a", 0.0225, 0.2755, 0.4844], ["S", "4a", 0.2189, 0.0008, 0.8118], ["S", "4a", 0.2198, 0.2453, 0.0669], ["S", "4a", 0.2509, 0.4578, 0.335], ["S", "4a", 0.4184, 0.1979, 0.6279], ["S", "4a", 0.4848, 0.2276, 0.3062]], "relaxed_in": "LAK", "starting_structure": "a measured one from the Crystallography Open Database", "before_relaxation": {"space_group": "Cc", "cell": {"a": 12.165, "b": 7.821, "c": 12.236, "beta": 108.66}, "sites": [["Na", "4a", 0, 0.0716, 0], ["Na", "4a", 0.2191, 0.316, 0.6571], ["In", "4a", 0.0347, 0.4207, 0.3075], ["In", "4a", 0.3517, 0.0651, 0.0025], ["Ge", "4a", 0.2895, 0.2224, 0.2519], ["S", "4a", 0.0154, 0.2778, 0.4767], ["S", "4a", 0.2127, 0.0024, 0.807], ["S", "4a", 0.2176, 0.2513, 0.0634], ["S", "4a", 0.2451, 0.4546, 0.3344], ["S", "4a", 0.4148, 0.1922, 0.6213], ["S", "4a", 0.4804, 0.2276, 0.3013]]}}, "measured": ["Measured at an unlisted temperature: a = 12.165 Å, b = 7.821 Å, c = 12.236 Å and β = 108.66° (Yohannan and Vidyasagar, Journal of Solid State Chemistry, 2016; COD 1561503). The relaxed volume is 3.4% larger. In the measured cell, the relaxed fractional coordinates put every atom within 0.22 Å of its measured place."], "notes_on_the_results": {"notes": ["Relaxed Na₂In₂GeS₆: space group Cc, 22 atoms in the primitive cell, 25.92 Å³ per atom, 3.15 g/cm³", "Neighbours: Na1 has 5 S at 2.78 to 3.09 Å [distorted NaS₅ trigonal bipyramid]. Na2 has 4 S (1 at 2.76, 2 at 2.77 and 1 at 2.89 Å) [NaS₄, with angles of 95 to 122°]. In1 and In2 have 4 S at 2.48 to 2.53 Å [InS₄ tetrahedron, angles 95 to 116°]. Ge has 4 S (3 at 2.22 and 1 at 2.24 Å) [GeS₄ tetrahedron, angles 104 to 115°]. S1 and S5 have 2 In at 2.48 to 2.50 Å (101 to 104° apart) and 2 Na at 2.76 to 2.79 Å. S2, S3 and S6 have 1 Ge at 2.22 Å, 1 In at 2.51 to 2.53 Å and 1 Na at 2.82 to 2.89 Å. S4 has 1 Ge at 2.24 Å, 1 In at 2.52 Å and 2 Na at 2.77 and 3.09 Å. The shortest Na–Ge distance is 3.63 Å, In–Ge 3.64 Å, In–In 3.84 Å and Na–In 3.99 Å.", "DFT ends in this structure both from the starting structure and from a learned potential's guess.", "Formation energy: −0.985 eV per atom, from bcc Na (space group Im-3m), tetragonal In (space group I4/mmm), Ge (space group Fd-3m) and orthorhombic S₈ (space group Fddd).", "Magnetism: no moments survive from a start with parallel spins.", "Band gap (LAK): 2.91 eV, direct, at Γ."]}, "run_times": {"this_calculation": ["The learned potential PET-MAD, first guess at the structure, which DFT may not use (22 atoms): 15 s on 4 vCPUs (AMD EPYC).", "VASP, LAK single point, 3 runs (22 atoms): from 3.8 min (15 k-points, spin-polarised, light settings) to 12 min (48 k-points) on 16 vCPUs, summing to 20 min.", "The learned potential PET-OMat, finite-difference Hessian to precondition DFT's relaxation, 2 runs (22 atoms): 9 to 10 s each on 4 vCPUs (AMD EPYC).", "VASP, LAK relaxation, 2 runs (22 atoms): 12 min (15 k-points, 5 steps) and 14 min (9 k-points, 6 steps) on 16 vCPUs.", "VASP, LAK single point with band energies (22 atoms, 24 k-points, bands at 55 k-points): 30 min on 16 vCPUs (AMD EPYC).", "Together these used 20 vCPU-hours."]}}